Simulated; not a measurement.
{"formula": "CaZn2", "space_group": "Imma", "property": "relaxed structure and ground state", "method": {"name": "r²SCAN+rVV10", "program": "dft", "in_general": "The crystal is relaxed with density functional theory in a plane-wave PAW code, using r²SCAN+rVV10, with spin. That is r²SCAN, a meta-GGA functional, with the nonlocal rVV10 term for dispersion forces. DFT starts from a learned potential's guess (PET-MAD or PET-OMat) where that lies near the starting structure, and from the starting structure too where the guess goes far. A few collinear magnetic orders are tried wherever a moment survives, and the relaxation keeps the starting symmetry unless such an order lowers it. All this is at 0 K, for perfectly ordered crystals, without zero-point energy, spin–orbit coupling or a Hubbard U."}, "structure": {"cell": {"a": 4.518, "b": 7.293, "c": 7.39}, "sites": [["Ca", "4e", 0, 0.25, 0.0527], ["Zn", "8h", 0, 0.0642, 0.6634]], "relaxed_in": "r²SCAN+rVV10", "starting_structure": "a calculated one from the Materials Project", "before_relaxation": {"space_group": "Imma", "cell": {"a": 4.549, "b": 7.343, "c": 7.431}, "sites": [["Ca", "4e", 0, 0.25, 0.0527], ["Zn", "8h", 0, 0.0642, 0.6635]]}}, "values": {"volume_Å3_per_atom": 20.29, "density_g_per_cm3": 4.66, "formation_energy_eV_per_atom": -0.307, "cohesive_energy_eV_per_atom": 2.17, "band_gap_eV": 0.0, "magnetic_order": "none"}, "notes_on_the_results": {"notes": ["Relaxed CaZn₂: space group Imma, 6 atoms in the primitive cell, 20.29 Å³ per atom, 4.66 g/cm³", "Neighbours: Ca has 12 Zn at 3.08 to 3.32 Å and 4 Ca (2 at 3.69 and 2 at 3.73 Å). Zn has 4 Zn (1 at 2.59, 2 at 2.60 and 1 at 2.71 Å) and 6 Ca at 3.08 to 3.32 Å.", "Formation energy: −0.307 eV per atom, from fcc Ca (space group Fm-3m) and hcp Zn (space group P6_3/mmc).", "Magnetism: no moments. No lower state came from starting with parallel or opposed spins.", "Band gap (r²SCAN+rVV10): none, so it is a metal. The density of states at the Fermi level, averaged over about 0.1 eV, is 0.46 per eV per atom."]}, "run_times": {"this_calculation": ["r²SCAN+rVV10 single point, 7 runs (6 atoms): from 5 s (256 k-points, light settings) to 9 s (256 k-points, spin-polarised, light settings) on 4 vCPUs (AMD EPYC), summing to 52 s.", "r²SCAN+rVV10 single point, 4 runs (12 atoms, 128 k-points, spin-polarised, light settings): 6 to 21 s each on 16 vCPUs (AMD EPYC), summing to 40 s.", "r²SCAN+rVV10 relaxation (6 atoms, 320 k-points, 5 steps): 6 s on 16 vCPUs (AMD EPYC).", "r²SCAN+rVV10 single point with band energies (6 atoms, 360 k-points, bands at 317 k-points): 14 s on 16 vCPUs (AMD EPYC).", "Together these used 19 vCPU-minutes."]}}